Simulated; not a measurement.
{"formula": "TaNbIr6", "space_group": "P4/mmm", "property": "plasma frequency and Fermi velocity", "method": {"name": "r²SCAN", "program": "The DFT code and BoltzTraP2 26.3.1", "known_error": "In our tests on 28 metals, its plasma frequencies missed the measured ones by 13% in the median and were mostly too high, most of all in the magnets Fe and FeSn, at 1.7 and 2.6 times the measured."}, "notes": ["BoltzTraP2 interpolated the bands from 7344 irreducible k-points. The sums over the Fermi surface are at 300 K, without spin–orbit coupling. The plasma frequency is Drude's, unscreened. All electrons are taken to have one mean free path λ, which isn't calculated. Correlations that make electrons heavier are left out."], "structure": {"cell": {"a": 5.513, "c": 3.9}, "sites": [["Ta", "1a", 0, 0, 0], ["Nb", "1c", 0.5, 0.5, 0], ["Ir", "2f", 0, 0.5, 0], ["Ir", "4k", 0.2501, 0.2501, 0.5]], "relaxed_in": "r²SCAN", "starting_structure": "a calculated one from the Alexandria database"}, "values": {"plasma_frequency_eV": 5.24, "rms_fermi_velocity_1e5_m_per_s": 7.37, "resistivity_times_mean_free_path_1e-16_ohm_m2": 14.2, "lowest_plasma_frequency_eV": 5.19, "highest_plasma_frequency_eV": 5.33, "resistivity_times_mean_free_path_along_best_axis_1e-16_ohm_m2": 13.8, "resistivity_times_mean_free_path_along_worst_axis_1e-16_ohm_m2": 14.4}, "ground_state": {"method": "r²SCAN", "program": "dft", "energy_above_hull_meV_per_atom": 6, "magnetic_order": "none"}, "notes_on_the_results": {"notes": ["The plasma frequency is 5.19 eV in the ab plane and 5.33 along c, with a root mean square of 5.24. On their own k-mesh, these sums have 0.29 states per eV and atom at the Fermi level.", "The resistivity times λ is 14.4 × 10⁻¹⁶ Ω m² in the ab plane and 13.8 along c, with a harmonic mean of 14.2."]}, "run_times": {"this_property": ["r²SCAN single point with band energies, 2 runs (8 atoms, 350 k-points): 14 s (bands at 70 k-points) and 16 s (bands at 180 k-points) on 4 vCPUs (AMD EPYC).", "r²SCAN single point with band energies, 16 runs (8 atoms, 350 k-points): from 9 s (bands at 420 k-points) to 20 s (bands at 1,224 k-points) on 16 vCPUs (AMD EPYC), summing to 4.0 min.", "BoltzTraP2, band interpolation and Boltzmann transport, 5 runs (8 atoms): from 6 s (7 bands, 70 irreducible k-points) to 70 s (8 bands, 2,795 irreducible k-points) on 4 vCPUs (AMD EPYC), summing to 1.8 min.", "BoltzTraP2, band interpolation and Boltzmann transport (8 atoms, 8 bands, 7,344 irreducible k-points): 4.2 min on 32 vCPUs (AMD EPYC).", "Together these used 3.5 vCPU-hours."]}}